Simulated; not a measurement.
{"formula": "Ba2ZnO3", "space_group": "C2/c", "property": "phonon spectrum", "method": {"name": "harmonic phonons by finite displacements in r²SCAN", "program": "The DFT code for the forces and phonopy 4.13 for the interpolation, with our own scripts for the force constants and sums", "known_error": "In our tests of r²SCAN on insulators without moments, the highest optical frequency at Γ, without any longitudinal shift, was typically 1.3% from the measured one (91 crystals) and the entropy at 298 K 1.2% (62), with nine in ten within about 6 and 4%, but one soft polar mode was 30% too low."}, "notes": ["The force constants are from frozen waves at 6 distinct wavevectors, on a superlattice that is at least 11 Å across.", "The LO–TO splitting is from Born charges and ε∞ found by perturbation theory with r²SCAN.", "The optical frequencies at Γ are without the shift of the longitudinal modes.", "The sums over the modes are given whether or not the crystal survives to each temperature, and leave out anharmonicity and thermal expansion.", "An instability between the calculated wavevectors could be missed, as could a weak one to a uniform strain.", "The Debye temperature is that of a Debye spectrum with the same mean frequency, and can lie far from the usual one, which rests on the sound waves.", "The dispersion's lines are in the reciprocal axes of the conventional cell, and run from Γ up to the wave that doubles the primitive cell. A point with * is interpolated, which is least sure for the lowest branches, and can make a real mode imaginary. At ζ = 0 the longitudinal modes have their shift for that direction.", "Wavevectors q are in the reciprocal axes of the conventional cell. After ≡ comes the shortest equivalent one.", "The remaining notes are on the crystal's structure and ground state.", "The gap in r²SCAN is typically 20 to 30% too narrow, by our tests."], "structure": {"cell": {"a": 5.849, "b": 11.374, "c": 12.585, "beta": 93.29}, "sites": [["Ba", "8f", 0.2336, 0.2051, 0.3474], ["Ba", "8f", 0.2409, 0.1037, 0.925], ["Zn", "8f", 0.2294, 0.4983, 0.8362], ["O", "4e", 0, 0.003, 0.25], ["O", "4e", 0, 0.4063, 0.25], ["O", "8f", 0.1818, 0.3297, 0.8669], ["O", "8f", 0.2271, 0.0985, 0.5352]], "relaxed_in": "r²SCAN", "starting_structure": "a measured one from the Crystallography Open Database"}, "values": {"has_imaginary_modes": false, "highest_frequency_cm-1": 613, "optical_frequencies_at_gamma_cm-1": [54, 57, 65, 71, 82, 84, 86, 87, 90, 92, 98, 101, 107, 109, 110, 112, 119, 119, 120, 121, 122, 126, 130, 136, 141, 145, 153, 160, 163, 165, 165, 170, 173, 174, 186, 196, 199, 204, 206, 216, 222, 222, 236, 250, 251, 254, 257, 258, 270, 271, 298, 327, 329, 331, 340, 345, 374, 402, 409, 418, 433, 449, 457, 475, 477, 483, 507, 602, 607], "highest_longitudinal_frequency_at_gamma_cm-1": 613, "frequencies_at_zone_boundary_cm-1": {"q = (0, 0, 1/2)": [33, 33, 34, 34, 65, 65, 76, 76, 82, 82, 89, 89, 91, 91, 98, 98, 107, 107, 112, 112, 119, 119, 124, 124, 135, 135, 137, 137, 160, 160, 162, 162, 167, 167, 171, 171, 179, 179, 200, 200, 203, 203, 220, 220, 233, 233, 253, 253, 258, 258, 271, 271, 306, 306, 332, 332, 342, 342, 367, 367, 413, 413, 435, 435, 469, 469, 475, 475, 509, 509, 607, 607], "q = (1, 0, 0) ≡ (0, 1, 0)": [48, 56, 61, 65, 66, 72, 72, 74, 81, 81, 83, 87, 92, 95, 95, 96, 100, 107, 112, 116, 119, 124, 129, 130, 130, 132, 137, 141, 148, 150, 153, 158, 165, 166, 170, 172, 174, 179, 186, 195, 207, 208, 220, 221, 226, 228, 243, 246, 251, 266, 275, 283, 285, 288, 303, 316, 330, 340, 367, 381, 397, 429, 436, 445, 447, 473, 475, 477, 498, 512, 602, 607], "q = (1/2, 1/2, 0)": [52, 55, 59, 61, 66, 71, 71, 74, 76, 78, 78, 82, 90, 96, 97, 101, 101, 104, 107, 111, 118, 122, 125, 126, 131, 136, 145, 145, 151, 151, 158, 160, 167, 174, 176, 186, 194, 203, 205, 208, 209, 214, 228, 233, 233, 236, 254, 260, 263, 270, 282, 287, 293, 310, 325, 334, 342, 349, 374, 387, 418, 420, 433, 440, 443, 444, 454, 462, 524, 528, 602, 604], "q = (1/2, 1/2, 1/2)": [52, 55, 57, 58, 69, 70, 72, 73, 75, 76, 78, 82, 92, 93, 99, 99, 101, 110, 110, 112, 119, 122, 124, 126, 130, 137, 141, 143, 148, 150, 154, 156, 171, 177, 178, 186, 200, 201, 207, 208, 209, 210, 222, 224, 246, 249, 250, 254, 267, 271, 279, 284, 294, 301, 326, 339, 343, 365, 367, 387, 400, 428, 429, 441, 443, 451, 453, 463, 523, 529, 603, 603], "q = (1, 0, 1/2) ≡ (0, 1, 1/2)": [53, 53, 67, 67, 72, 72, 73, 73, 76, 76, 83, 83, 91, 91, 100, 100, 104, 104, 114, 114, 120, 120, 130, 130, 132, 132, 136, 136, 153, 153, 154, 154, 161, 161, 172, 172, 173, 173, 200, 200, 204, 204, 218, 218, 233, 233, 242, 242, 260, 260, 272, 272, 289, 289, 319, 319, 329, 329, 369, 369, 414, 414, 441, 441, 462, 462, 480, 480, 501, 501, 605, 605]}, "dispersion_cm-1": {"(ζ, 0, 0)": {"ζ = 0": [0, 0, 0, 54, 57, 65, 71, 82, 84, 86, 87, 90, 92, 98, 101, 107, 109, 110, 119, 119, 120, 121, 121, 126, 130, 136, 137, 141, 147, 153, 160, 163, 165, 166, 173, 174, 176, 185, 196, 199, 204, 211, 222, 223, 236, 243, 250, 254, 257, 258, 270, 271, 298, 327, 328, 331, 340, 345, 351, 374, 409, 418, 420, 441, 449, 457, 475, 477, 507, 508, 607, 608], "ζ = 1/2*": [47, 54, 55, 58, 66, 66, 71, 72, 78, 81, 84, 84, 87, 91, 95, 95, 104, 105, 109, 118, 121, 122, 124, 129, 130, 141, 142, 145, 152, 153, 156, 159, 165, 173, 179, 182, 196, 204, 205, 208, 210, 214, 228, 231, 235, 238, 251, 259, 263, 270, 285, 287, 294, 309, 328, 339, 353, 356, 362, 366, 423, 427, 428, 434, 444, 448, 459, 460, 524, 527, 602, 604], "ζ = 1": [48, 56, 61, 65, 66, 72, 72, 74, 81, 81, 83, 87, 92, 95, 95, 96, 100, 107, 112, 116, 119, 124, 129, 130, 130, 132, 137, 141, 148, 150, 153, 158, 165, 166, 170, 172, 174, 179, 186, 195, 207, 208, 220, 221, 226, 228, 243, 246, 251, 266, 275, 283, 285, 288, 303, 316, 330, 340, 367, 381, 397, 429, 436, 445, 447, 473, 475, 477, 498, 512, 602, 607]}, "(0, ζ, 0)": {"ζ = 0": [0, 0, 0, 54, 57, 65, 71, 82, 84, 86, 87, 90, 93, 98, 101, 107, 109, 111, 112, 119, 119, 120, 121, 122, 126, 130, 141, 145, 153, 160, 163, 165, 165, 170, 171, 173, 174, 188, 196, 199, 204, 206, 216, 222, 224, 236, 251, 251, 257, 258, 270, 271, 281, 298, 327, 329, 331, 340, 374, 402, 409, 417, 418, 433, 457, 475, 477, 483, 504, 520, 602, 607], "ζ = 1/2*": [28, 35, 56, 65, 66, 67, 74, 77, 78, 81, 90, 91, 91, 92, 98, 101, 102, 107, 111, 115, 116, 119, 122, 124, 127, 133, 141, 148, 150, 154, 162, 163, 165, 168, 172, 174, 178, 179, 190, 196, 208, 208, 216, 222, 226, 233, 248, 249, 252, 263, 269, 271, 284, 295, 317, 323, 324, 354, 363, 397, 400, 419, 426, 440, 453, 472, 479, 480, 500, 517, 602, 607], "ζ = 1": [48, 56, 61, 65, 66, 72, 72, 74, 81, 81, 83, 87, 92, 95, 95, 96, 100, 107, 112, 116, 119, 124, 129, 130, 130, 132, 137, 141, 148, 150, 153, 158, 165, 166, 170, 172, 174, 179, 186, 195, 207, 208, 220, 221, 226, 228, 243, 246, 251, 266, 275, 283, 285, 288, 303, 316, 330, 340, 367, 381, 397, 429, 436, 445, 447, 473, 475, 477, 498, 512, 602, 607]}, "(0, 0, ζ)": {"ζ = 0": [0, 0, 0, 54, 57, 65, 71, 82, 84, 86, 87, 92, 92, 98, 101, 107, 109, 110, 112, 119, 119, 120, 121, 122, 126, 130, 136, 141, 153, 158, 160, 163, 165, 168, 173, 174, 174, 185, 196, 199, 204, 207, 222, 223, 225, 236, 250, 254, 257, 258, 269, 270, 298, 327, 329, 331, 340, 345, 353, 374, 409, 418, 424, 449, 457, 474, 475, 477, 507, 510, 607, 607], "ζ = 1/4*": [17, 18, 34, 47, 49, 70, 76, 81, 85, 86, 88, 91, 91, 95, 97, 101, 107, 107, 112, 113, 119, 119, 120, 126, 132, 133, 137, 140, 157, 159, 160, 162, 165, 169, 171, 173, 176, 184, 197, 200, 203, 206, 219, 221, 229, 236, 251, 254, 256, 263, 264, 273, 300, 317, 331, 332, 341, 344, 358, 372, 410, 416, 428, 443, 463, 473, 475, 476, 507, 510, 607, 607], "ζ = 1/2": [33, 33, 34, 34, 65, 65, 76, 76, 82, 82, 89, 89, 91, 91, 98, 98, 107, 107, 112, 112, 119, 119, 124, 124, 135, 135, 137, 137, 160, 160, 162, 162, 167, 167, 171, 171, 179, 179, 200, 200, 203, 203, 220, 220, 233, 233, 253, 253, 258, 258, 271, 271, 306, 306, 332, 332, 342, 342, 367, 367, 413, 413, 435, 435, 469, 469, 475, 475, 509, 509, 607, 607]}}, "density_of_states": {"bin_width_cm-1": 40, "percent_of_modes": [1, 12, 17, 14, 10, 10, 8, 5, 5, 3, 5, 6, 2, 1, 0, 3]}, "mean_frequency_cm-1": 224, "mean_frequency_by_element_cm-1": {"Ba": 102, "Zn": 191, "O": 317}, "debye_temperature_of_the_mean_frequency_K": 430, "widest_gap_cm-1": 71, "branch_groups": [{"branches": 68, "range_cm-1": [0, 483], "kinetic_energy_percent": {"O": 47, "Ba": 35, "Zn": 17}}, {"branches": 2, "range_cm-1": [497, 531], "kinetic_energy_percent": {"O": 95}}, {"branches": 2, "range_cm-1": [602, 613], "kinetic_energy_percent": {"O": 96}}], "zero_point_energy_meV_per_atom": 41.7, "vibrational_free_energy_meV_per_atom": {"50 K": 41, "100 K": 38, "200 K": 21, "298 K": -5, "600 K": -127, "1000 K": -346}, "vibrational_entropy_J_per_K_mol_atoms": {"50 K": 3.3, "100 K": 10.0, "200 K": 21.5, "298 K": 29.8, "600 K": 46.1, "1000 K": 58.6}, "isochoric_heat_capacity_J_per_K_mol_atoms": {"50 K": 6.4, "100 K": 13.2, "200 K": 19.6, "298 K": 22.1, "600 K": 24.1, "1000 K": 24.6}, "isochoric_specific_heat_at_298_K_J_per_g_K": 0.341, "mean_on_site_force_constant_N_per_m": {"Ba": 101, "Zn": 176, "O": 112}, "rms_displacement_along_one_axis_at_298_K_Å": {"Ba": 0.092, "Zn": 0.083, "O": 0.105}, "rms_displacement_along_one_axis_at_0_K_Å": {"Ba": 0.038, "Zn": 0.041, "O": 0.065}, "rms_displacement_by_axis_at_298_K_Å": {"Ba": {"a": 0.103, "b": 0.087, "c": 0.085}, "Zn": {"a": 0.086, "b": 0.081, "c": 0.08}, "O": {"a": 0.116, "b": 0.103, "c": 0.096}}}, "ground_state": {"method": "r²SCAN", "program": "dft", "energy_above_hull_meV_per_atom": 0, "magnetic_order": "none"}, "notes_on_the_results": {"notes": ["The zone's boundary is listed only where a wave doubles the cell. The softest mode there has 75% of its kinetic energy on Ba, 15% on Zn and 11% on O."]}, "run_times": {"this_property": ["r²SCAN single point, 168 runs: from 10 s (24 atoms, 64 k-points) to 1.7 min (48 atoms, 32 k-points) on 16 vCPUs, summing to 82 min.", "r²SCAN DFPT permittivity and Born charges with their ground state (24 atoms, 24 k-points, further k-points of its own for the field's response): 25 s on 16 vCPUs (AMD EPYC).", "phonopy, phonon spectrum and thermal properties from given force constants (24 atoms): 26 s on 4 vCPUs (Intel Xeon).", "phonopy, phonon density of states from given force constants (24 atoms): 4 s on 4 vCPUs (AMD EPYC).", "phonopy, phonon dispersion from given force constants (24 atoms): 1 s on 4 vCPUs (AMD EPYC).", "Together these used 22 vCPU-hours."]}}